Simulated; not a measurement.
{"formula": "VPt6Au", "space_group": "P4/mmm", "property": "relaxed structure and formation energy", "method": {"name": "r²SCAN", "program": "our DFT code", "known_error": "On magnetic metals in our tests, it missed measured formation enthalpies by 0.08 eV per atom and volumes by 2% on average. Its competing phases and elements may have used any of our builds. Put on one zero, their energies agreed within 0.13 meV per atom in nine of ten, but about one magnetic run in fifty ended in another state."}, "notes": ["A learned potential took the relaxation's first steps, and DFT finished it. No distortion of lower symmetry was looked for, except any that an order of spins or orbitals brings, so the crystal may be unstable against one.", "The values with spin–orbit coupling rest on a further run, with no atom moved and the spins started along c. All the others leave it out. In our tests on six compounds, our DFT code and VASP differed by 0.01 eV per atom on average in the coupling's effect on the formation energy.", "The hull is built from a list of measured and predicted phases of these elements, in the same method. Most of those were relaxed by a learned potential and then loosely by DFT, which in a few left the potential's cell as it was.", "In our tests the cohesive energies of 22 transition metals missed by 0.4 eV per atom on average, and a compound carries its elements' errors in proportion.", "The states at the Fermi level are averaged over about 0.1 eV.", "A label such as Pt1 counts that element's sites, in the structure's order.", "The formation energy is relative to bcc V, fcc Pt and fcc Au.", "Our list of phases has no other structure of this formula, so none was compared.", "r²SCAN can give a metal moments that are too large, or that the real one lacks, and can choose the wrong order."], "caution": "Some of these results are doubtful; see the notes after them.", "values": {"formation_energy_eV_per_atom": -0.288, "energy_above_hull_meV_per_atom": 17, "cohesive_energy_eV_per_atom": 5.56, "band_gap_eV": 0.0, "states_at_fermi_level_per_eV_per_atom": 1.05, "unenhanced_sommerfeld_coefficient_mJ_per_K2_per_mol_of_atoms": 2.47, "density_g_per_cm3": 19.33, "volume_Å3_per_atom": 15.23, "magnetic_order": "antiferromagnetic", "kind_of_order_is_decided_in_this_method": false, "net_moment_μB_per_formula_unit": 0.0, "formation_energy_with_spin_orbit_eV_per_atom": -0.273, "band_gap_with_spin_orbit_eV": 0.0, "states_at_fermi_level_with_spin_orbit_per_eV_per_atom": 1.06, "dimensions_of_bonding": 3, "is_polar": false, "nearest_neighbours_Å": {"Pt–Pt": 2.71, "V–Pt": 2.71, "Pt–Au": 2.77}, "neighbours": {"V": "12 Pt (8 at 2.71 and 4 at 2.77 Å) [cuboctahedron]", "Pt1": "8 Pt at 2.71 Å and 4 V at 2.77 Å [cuboctahedron]", "Pt2": "4 Au at 2.77 Å and 8 Pt at 2.87 Å [cuboctahedron]", "Pt3": "2 V at 2.71 Å, 8 Pt (2 at 2.71, 4 at 2.77 and 2 at 2.87 Å) and 2 Au at 2.87 Å [cuboctahedron]", "Au": "12 Pt (4 at 2.77 and 8 at 2.87 Å) [cuboctahedron]"}, "shortest_distances_of_other_pairs_Å": {"V–V": 3.92, "Au–Au": 3.92, "V–Au": 3.97}, "lowest_mixture_of_other_formulas": [{"formula": "VPt5", "space_group": "Cmmm", "share_of_atoms": 0.5, "formation_energy_eV_per_atom": -0.39, "structure_is_from": "Alexandria"}, {"formula": "VPt8", "space_group": "I4/mmm", "share_of_atoms": 0.375, "formation_energy_eV_per_atom": -0.294, "structure_is_from": "the Materials Project"}, {"formula": "Au", "share_of_atoms": 0.125}], "energy_above_that_mixture_meV_per_atom": 17}, "structure": {"cell": {"a": 3.918, "c": 7.937}, "sites": [["V", "1a", 0, 0, 0], ["Pt", "1c", 0.5, 0.5, 0], ["Pt", "1d", 0.5, 0.5, 0.5], ["Pt", "4i", 0, 0.5, 0.2362], ["Au", "1b", 0, 0, 0.5]], "relaxed_in": "r²SCAN", "before_relaxation": {"source": "a calculated one from the Alexandria database", "space_group": "P4/mmm", "cell": {"a": 3.963, "c": 7.931}, "sites": [["V", "1a", 0, 0, 0], ["Pt", "1c", 0.5, 0.5, 0], ["Pt", "1d", 0.5, 0.5, 0.5], ["Pt", "4i", 0, 0.5, 0.2347], ["Au", "1b", 0, 0, 0.5]]}}, "notes_on_the_results": {"notes": ["The magnetic order is undecided, since the lowest states are too close to rank with confidence."]}, "run_times": {"relaxation_and_ground_state": ["The learned potential PET-OMat, first guess at the structure, which DFT may not use (8 atoms): 12 s on 4 vCPUs (AMD EPYC).", "Our DFT code, r²SCAN single point, 11 runs: from 9 s (8 atoms, 384 k-points, light settings) to 41 s (16 atoms, 192 k-points, spin-polarised, light settings) on 4 vCPUs (AMD EPYC), summing to 4.2 min.", "Our DFT code, r²SCAN single point, 6 runs (spin-polarised): from 12 s (16 atoms, 200 k-points, light settings) to 56 s (32 atoms, 108 k-points, light settings) on 16 vCPUs (AMD EPYC), summing to 2.5 min.", "Our DFT code, r²SCAN relaxation (8 atoms, 294 k-points, spin-polarised, 4 steps): 11 s on 16 vCPUs (AMD EPYC).", "Our DFT code, r²SCAN single point with band energies (16 atoms, 400 k-points, bands at 99 k-points, spin-polarised): 31 s on 16 vCPUs (AMD EPYC).", "Our DFT code, r²SCAN single point with density of states (16 atoms, 72 k-points, 576-point k-mesh for the density of states, spin-polarised): 20 s on 16 vCPUs (AMD EPYC).", "Our DFT code, r²SCAN+SOC single point with density of states (16 atoms, 72 k-points, 576-point k-mesh for the density of states): 69 s on 16 vCPUs (AMD EPYC).", "Together these used 92 vCPU-minutes."]}}